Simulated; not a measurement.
{"formula": "BaPt2SnAs", "space_group": "P2_1/m", "property": "optical response and colour of a metal", "method": {"name": "r²SCAN", "program": "dft", "known_error": "In our tests on 21 metals, its reflectance near 633 nm missed the measured one by 4 percentage points in the median, but by 19 to 28 in copper, TiN and AuAl₂, and in an earlier test by 38 in VN."}, "notes": ["The spectrum is that of independent particles, without local fields or spin–orbit coupling. The free electrons' damping isn't calculated, but taken as 0.1 eV. The transitions between bands are smeared by 0.1 eV, and their lifetimes, which would smooth peaks and dips, are left out.", "A reflectance is a flat surface's at normal incidence, and the colour is that of its mirror reflection in daylight. They and ε are means over polarisations. The film is free-standing and has that mean ε, and the sunlight is AM1.5G. The sphere is far smaller than the wavelength, and a value for a range is a mean over photon energy.", "The lowest plasmon is taken as the first energy at which ε₁ rises through zero with an ε₂ under 2, or under 5 if that zero is sharp. The strongest peak of energy loss can lie far higher. Over 8 eV ε₁ often grazes zero, so the plasmon can be many eV wide, and another zero could have counted. Its energy hasn't been tested against measurement."], "values": {"unscreened_plasma_energy_of_free_electrons_eV": 4.08, "least_unscreened_plasma_energy_over_polarisations_eV": 2.33, "polarisation_of_plasmon_and_onset": "in the direction in which the crystal conducts best", "lowest_plasmon_eV": 12.19, "interband_onset_eV": null, "reflectance_percent": {"450 nm": 38, "550 nm": 55, "633 nm": 60, "650 nm": 60}, "permittivity_at_633_nm": {"ε1": -6.6, "ε2": 14}, "interband_ε2": {"0.5 eV": 39, "0.75 eV": 34, "1 eV": 27, "1.25 eV": 29, "1.5 eV": 26, "2 eV": 13, "3 eV": 7.6, "5 eV": 8.0}, "plasmonic_quality_−ε1/ε2_at_633_nm": 0.46, "colour_CIELAB": {"L*": 79, "a*": -1, "b*": 16, "C*": 16}, "sunlight_absorbed_by_an_opaque_piece_percent": 42, "daylight_through_a_10_nm_film_percent": 36, "width_of_hyperbolic_range_eV": 0.0, "absorption_of_a_small_sphere_in_water_um2_per_um3": {"400 to 700 nm": 25, "700 to 1350 nm": 5.2}, "mean_interband_ε2_from_800_to_2500_nm": 30}, "structure": {"cell": {"a": 4.784, "b": 4.702, "c": 10.171, "beta": 92.2}, "sites": [["Ba", "2e", 0.2367, 0.25, 0.2645], ["Pt", "2e", 0.2591, 0.25, 0.6007], ["Pt", "2e", 0.8105, 0.25, 0.0035], ["Sn", "2e", 0.2979, 0.25, 0.8794], ["As", "2e", 0.7518, 0.25, 0.4998]], "relaxed_in": "r²SCAN", "starting_structure": "a calculated one from the Open Quantum Materials Database"}, "ground_state": {"method": "r²SCAN", "program": "dft", "energy_above_hull_meV_per_atom": 53, "magnetic_order": "none"}, "notes_on_the_results": {"notes": ["The free electrons' plasma energy is 4.08 eV (5.0 along b, 4.5 along a and 2.3 perpendicular to the ab plane). The plasmon is given for light polarised in the direction in which the crystal conducts best. That polarisation's ε₁ first rises through zero at 3.18 eV, but with an ε₂ of 7.3 that is too damped to count as a plasmon. The lowest zero that is sharp, or has little loss, is the plasmon at 12.19 eV.", "For light polarised in the direction in which the crystal conducts best, the ε₂ of the transitions between bands is already over 1 at 0.3 eV, the lowest energy that is looked at, so no onset is given. A clear window, in which it stays under 1 just above the plasmon, is looked for only where the plasmon lies under 5 eV.", "At 633 nm, depending on the polarisation, the reflectance runs from 54 to 64%, a contrast of 9 points by the unrounded values.", "The absorption of a small sphere of it in water has no strong, clear peak between 0.5 and 5 eV. The sphere's plasmon needs ε₁ near −3.5 and a small ε₂.", "From 0.38 eV to 1.48 eV, ε₁ is negative for one polarisation and positive for another, and that is the widest of several such stretches. But to count as hyperbolic it has to be larger in size than ε₂ in both, and no such range is 0.05 eV wide. Within that stretch it comes nearest at 1.00 eV, where ε is −18 + 27i along b and 16 + 26i at 14° from c."]}, "run_times": {"this_property": ["r²SCAN single point with independent-particle optics (10 atoms, 288 k-points, 144-point k-mesh for the optics, 173 bands, k·p interpolation between the k-points): 66 s on 16 vCPUs (AMD EPYC)."]}}